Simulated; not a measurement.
{"title": "Li dissolved in Ti₂N", "series": ["Guests in Ti₂N, between the sites", "Guests in Ti₂N, on the Ti site", "Li in conducting nitrides, between the sites", "Li in conducting nitrides, on a metal's site"], "method": "Plane-wave PAW DFT in our DFT code, in a neutral periodic cell of the ideal crystal, of fixed size, at 0 K, with no zero-point energy or spin–orbit coupling. The learned potential PET-MAD-S 1.6 proposed starting structures, and gives none of the values. r²SCAN relaxed them with quicker settings: a 2×2×2 k-mesh, a smearing of 0.2 eV, coarser grids, larger cores for a host's late metals, and plane waves that fade out around 390 eV. r²SCAN's energies are single points at those structures, on a 6×6×6 mesh (interpolated from a coarser one) with that cutoff at 510 eV and a search for lower electronic and magnetic states, and are extrapolated from a smearing of 0.1 eV to none. PBEsol, RPBE and optB86b-vdW gave single points on the coarse mesh, with spin only where r²SCAN has moments and with those structures stretched to each one's own lattice, and take r²SCAN's correction for the mesh.", "definitions": "A solution energy is that of putting one guest atom in the crystal, and is positive where that costs energy. The guest comes from body-centred cubic Li. A removed host atom goes to a reservoir at either of two limits. Each is where the host meets that pure element (hexagonal close-packed Ti; N₂ gas) or, if that comes first, where the other element's vacancies cost nothing. Each method has its own limits, which are named as in r²SCAN. These are outer bounds, which ignore antisites, the host's other compounds and any that the guest would form. A relaxation volume is by how much the defect would swell the crystal at a fixed shape (which the bulk modulus also assumes), from the cell's pressure. The strain energy is roughly what that swelling would take off the solution energy, and hasn't been taken off. A route's highest saddle includes the making of any vacancy, and so is its activation energy in equilibrium, along its easiest direction. Routes and sites that aren't listed aren't compared, and may be lower.", "known_errors": "These solution energies haven't been checked against measurements. Interstitials' barriers in compounds haven't been checked against measurements. In compounds, activation energies were on average 51% off the measured ones, and 9 of 10 were too high. That misses our mark for the values. In tests, a final mesh 1.6 times as dense moved 9 solution energies by 0.03 eV on average (0.9% of their size, and 0.06 eV at most). Cells of twice the size moved 15 solution energies by 0.05 eV on average (1.4% of their size, and 0.19 eV at most). VASP in our DFT code's place moved 9 solution energies by 0.01 eV on average (0.3% of their size, and 0.03 eV at most).", "doubts": ["Some of these results are doubtful; see the notes after them."], "host": {"name": "Ti₂N", "structure": "anti-rutile", "space_group": "P4_2/mnm (136)", "r²SCAN lattice constants, Å": [4.935, 4.935, 3.023], "r²SCAN bulk modulus, GPa": 217, "supercell": "96 sites, at least 11.57 Å from their images", "formation energy, eV per atom": {"r²SCAN": -1.47, "PBEsol": -1.47, "RPBE": -1.18, "optB86b-vdW": -1.45}, "r²SCAN chemical potentials, in eV from the pure elements'": {"Ti-rich": {"Ti": 0.0, "N": -4.4}, "N-rich": {"Ti": -2.2, "N": 0.0}}}, "sites": {"on the Ti site": {"solution energy, eV": {"against pure Ti": {"r²SCAN": 2.03, "PBEsol": 2.14, "RPBE": 1.82, "optB86b-vdW": 2.03}, "Ti-rich": {"r²SCAN": 2.03, "PBEsol": 2.14, "RPBE": 1.82, "optB86b-vdW": 2.03}, "N-rich": {"r²SCAN": -0.17, "PBEsol": -0.07, "RPBE": 0.05, "optB86b-vdW": -0.15}}, "agreement": "r²SCAN, PBEsol, RPBE and optB86b-vdW put its value against pure Ti from 1.82 to 2.14 eV, a spread of 16% of r²SCAN's value.", "in r²SCAN": {"guest's nearest atoms' distances, Å": {"N": [2.04, 2.06, 2.06]}, "guest's moment, μB": 0.0, "relaxation volume, Å³": -1.3, "those distances in the perfect crystal, Å": {"N": [2.07, 2.07, 2.07]}, "guest's distance from the site, Å": 0.01, "largest move of a host atom, Å": 0.06, "strain energy of the fixed cell, eV": 0.0, "atoms around the guest (x y z from it, Å)": "N -1.44 -1.44 0.00; N 0.99 0.99 1.52; N 0.98 0.99 -1.52; Ti 1.98 1.98 0.00; Ti 2.44 -0.46 1.52; Ti -0.46 2.44 1.52; Ti 2.44 -0.46 -1.52; Ti -0.46 2.44 -1.52; Ti -2.48 -0.47 1.48; Ti -0.47 -2.48 1.48; Ti -0.48 -2.48 -1.48; Ti -2.48 -0.47 -1.48; Ti 0.01 0.01 3.05; Ti 0.01 0.01 -3.05"}}, "added, as an interstitial": {"solution energy, eV": {"r²SCAN": 3.61, "PBEsol": 3.46, "RPBE": 3.48, "optB86b-vdW": 3.38}, "agreement": "r²SCAN, PBEsol, RPBE and optB86b-vdW put it from 3.38 to 3.61 eV, a spread of 6% of r²SCAN's value.", "in r²SCAN": {"form": "The guest lies off the sites, 1.79 Å from the nearest.", "guest's nearest atoms' distances, Å": {"Ti": [2.13, 2.14, 2.23, 2.44, 2.52], "N": [2.13, 2.59]}, "guest's moment, μB": 0.0, "relaxation volume, Å³": 6.9, "atoms around the guest (x y z from it, Å)": "Ti 1.11 1.40 -1.15; N -0.10 2.08 0.47; Ti -1.87 0.88 0.55; Ti 1.56 -1.50 0.54; Ti -1.21 -1.86 -1.02; Ti 0.90 1.17 2.04; N 2.38 -0.30 -0.99; N -2.61 -0.29 -0.99; N -0.10 -2.79 0.50; Ti -1.09 -1.72 1.98; Ti -1.55 0.70 -2.49; Ti 1.33 -1.25 -2.48; N 2.38 -0.31 2.02; N -2.62 -0.28 2.04; N -0.11 2.21 -2.55; Ti 3.36 0.71 0.51", "strain energy of the fixed cell, eV": 0.03}}}, "compared": {"Ti-rich": {"lowest of these sites": {"r²SCAN": "Ti site", "PBEsol": "Ti site", "RPBE": "Ti site", "optB86b-vdW": "Ti site"}, "each route's highest saddle over the guest on its lowest site, eV": {"as an interstitial": {"r²SCAN": 1.6, "PBEsol": 1.34, "RPBE": 1.68, "optB86b-vdW": 1.38}, "by Ti vacancies": {"r²SCAN": 5.95, "PBEsol": 6.13, "RPBE": 5.4, "optB86b-vdW": 5.89}}, "lowest of these routes": {"r²SCAN": "as an interstitial", "PBEsol": "as an interstitial", "RPBE": "as an interstitial", "optB86b-vdW": "as an interstitial"}}, "N-rich": {"lowest of these sites": {"r²SCAN": "Ti site", "PBEsol": "Ti site", "RPBE": "Ti site", "optB86b-vdW": "Ti site"}, "each route's highest saddle over the guest on its lowest site, eV": {"as an interstitial": {"r²SCAN": 3.8, "PBEsol": 3.55, "RPBE": 3.46, "optB86b-vdW": 3.55}, "by Ti vacancies": {"r²SCAN": 3.74, "PBEsol": 3.92, "RPBE": 3.63, "optB86b-vdW": 3.71}}, "lowest of these routes": {"r²SCAN": "by Ti vacancies", "PBEsol": "as an interstitial", "RPBE": "as an interstitial", "optB86b-vdW": "as an interstitial"}}}, "notes_on_the_results": {"doubts": ["The route as an interstitial has doubts, which its own record lists."]}, "run_times": ["r²SCAN relaxation of the perfect supercell, in our DFT code (96 atoms): 59 s on 16 vCPUs (AMD EPYC).", "r²SCAN single points at the full cutoff, on the fine mesh with a search for lower electronic states, and on the coarse mesh, in our DFT code, 6 runs (96 to 97 atoms): 622 to 1,675 s each on 16 vCPUs (AMD EPYC, Intel Xeon).", "single points in PBEsol, RPBE, optB86b-vdW, in our DFT code, 3 runs (96 to 97 atoms): 85 to 1,819 s each on 8 vCPUs (AMD EPYC, Intel Xeon).", "relaxations of a reference crystal or molecule in each functional, in our DFT code, 8 runs (2 to 6 atoms): 4 to 43 s each on 8 vCPUs (AMD EPYC).", "a search for single sites' forms with the learned potential PET-MAD-S 1.6, which only proposes structures (96 atoms): 47 s on 4 vCPUs (AMD EPYC).", "r²SCAN relaxations of one site, in our DFT code (96 atoms): 62 s on 8 vCPUs (AMD EPYC).", "a search for forms and paths with the learned potential PET-MAD-S 1.6, which only proposes structures (97 atoms): 698 s on 8 vCPUs (Intel Xeon).", "a stretch of the search for the lowest path, which is many r²SCAN relaxations and elastic bands, in our DFT code, 4 runs (97 atoms): 347 to 3,072 s each on 16 vCPUs (Intel Xeon)."]}